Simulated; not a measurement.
{"formula": "Ge", "space_group": "Fd-3m", "property": "the elastic constants, and the bulk, shear and Young's moduli", "method": {"name": "small strains, starting from the crystal as relaxed in vdW-DF2", "program": "VASP 6.6.1", "run_in": "vdW-DF2", "as_run": ["VASP strained the relaxed crystal, in vdW-DF2."], "in_general": "The cell is strained slightly along each independent direction, its atoms are relaxed, and the elastic constants are read from the stresses, in the ground state's own method and magnetic order. The moduli are Hill's means for a dense polycrystal at 0 K. They say how a perfect crystal gives at first, and nothing of when it yields or breaks. Our DFT code, VASP or ABINIT gives the forces and stresses, and our own scripts fit the constants to them. Outside our DFT code they also relax the atoms, and they correct VASP's stress for its cutoff."}, "notes": ["VASP strained the relaxed crystal, in vdW-DF2."], "values": {"bulk_modulus_in_GPa": 42, "shear_modulus_in_GPa": 34, "Young's_modulus_in_GPa": 81}, "structure": {"origin_choice": 2, "cell": {"a": 5.961}, "sites": [["Ge", "8a", 0.125, 0.125, 0.125]], "relaxed_in": "vdW-DF2", "starting_structure": "a measured one from the Crystallography Open Database"}, "notes_on_the_results": {"notes": ["Elastic constants in GPa (atoms relaxed under strains of about 2%): C₁₁ = 76.8, C₁₂ = 24.9, C₄₄ = 41.3.", "A polycrystal, by Hill's mean: bulk modulus 42.2 GPa, shear modulus 34.2 GPa, Young's modulus 80.9 GPa, Poisson's ratio 0.18."]}, "run_times": {"this_calculation": ["The learned potential PET-OMat, finite-difference Hessian to precondition DFT's relaxation, 2 runs (2 atoms): 8 s each on 4 vCPUs (AMD EPYC).", "VASP, vdW-DF2 relaxation in a fixed cell for the elastic constants, 2 runs (2 atoms, 19×19×19 k-mesh, 3 steps): 2.5 to 3.7 min each on 16 vCPUs.", "Together these used 1.7 vCPU-hours."]}}